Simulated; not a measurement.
{"formula": "MnCo7", "space_group": "Fm-3m", "property": "relaxed structure and formation energy", "method": {"name": "r²SCAN", "program": "dft", "known_error": "On magnetic metals in our tests, it missed measured formation enthalpies by 0.08 eV per atom and volumes by 2% on average. Its competing phases and elements may have used any of our builds. Put on one zero, their energies agreed within 0.13 meV per atom in nine of ten, but about one magnetic run in fifty ended in another state."}, "notes": ["A learned potential took the relaxation's first steps, and DFT finished it. No distortion of lower symmetry was looked for, except any that an order of spins or orbitals brings, so the crystal may be unstable against one.", "The hull is built from a list of measured and predicted phases of these elements, in the same method. Most of those were relaxed by a learned potential and then loosely by DFT, which in a few left the potential's cell as it was.", "In our tests the cohesive energies of 22 transition metals missed by 0.4 eV per atom on average, and a compound carries its elements' errors in proportion.", "The states at the Fermi level are averaged over about 0.1 eV.", "A label such as Co1 counts that element's sites, in the structure's order.", "The formation energy is relative to antiferromagnetic δ-Mn (lower in r²SCAN than its usual form) and ferromagnetic fcc Co (lower in r²SCAN than its usual form).", "Our list of phases has no other structure of this formula, so none was compared.", "r²SCAN puts the magnetic metals Cr, Fe and Co too low in energy beside many of their compounds, so one that has been made can seem unstable, most of all where that element is among its competing phases. In our tests, the formation energies of CoSb, Co₂P, Zr₂Co, HfCo₂, FeGe, FeSi and Cr₃Si lay about 0.1 to 0.2 eV per atom above measured ones, but those of Pt's alloys with Cr or Fe (CrPt₃, FePt, FePt₃ and Fe₃Pt) lay about as far below.", "r²SCAN can give a metal moments that are too large, or that the real one lacks, and can choose the wrong order."], "values": {"formation_energy_eV_per_atom": 0.001, "energy_above_hull_meV_per_atom": 58, "cohesive_energy_eV_per_atom": 4.54, "band_gap_eV": 0.0, "states_at_fermi_level_per_eV_per_atom": 0.69, "unenhanced_sommerfeld_coefficient_mJ_per_K2_per_mol_of_atoms": 1.64, "density_g_per_cm3": 8.7, "volume_Å3_per_atom": 11.15, "magnetic_order": "ferromagnetic", "kind_of_order_is_decided_in_this_method": true, "net_moment_μB_per_formula_unit": 15.85, "dimensions_of_bonding": 3, "is_polar": false, "nearest_neighbours_Å": {"Co–Co": 2.51, "Mn–Co": 2.51}, "neighbours": {"Mn": "12 Co at 2.51 Å [cuboctahedron]", "Co1": "12 Co at 2.51 Å [cuboctahedron]", "Co2": "2 Mn at 2.51 Å and 10 Co at 2.51 Å [cuboctahedron]"}, "lowest_mixture_of_other_formulas": [{"formula": "Co", "share_of_atoms": 0.625}, {"formula": "MnCo2", "space_group": "Cmmm", "share_of_atoms": 0.375, "formation_energy_eV_per_atom": -0.151, "structure_is_from": "our own calculations"}], "energy_above_that_mixture_meV_per_atom": 58}, "structure": {"cell": {"a": 7.093}, "sites": [["Mn", "4a", 0, 0, 0], ["Co", "4b", 0.5, 0.5, 0.5], ["Co", "24d", 0, 0.25, 0.25]], "relaxed_in": "r²SCAN", "before_relaxation": {"source": "a calculated one from the Alexandria database", "space_group": "Fm-3m", "cell": {"a": 7.071}, "sites": [["Mn", "4a", 0, 0, 0], ["Co", "4b", 0.5, 0.5, 0.5], ["Co", "24d", 0, 0.25, 0.25]]}}, "run_times": {"relaxation_and_ground_state": ["The learned potential PET-OMat, first guess at the structure, which DFT may not use (8 atoms): 10 s on 4 vCPUs (AMD EPYC).", "r²SCAN single point, 16 runs (spin-polarised): from 4 s to 42 s (both of those: 8 atoms, 7×7×7 k-mesh, light settings) on 4 vCPUs, summing to 3.6 min.", "r²SCAN relaxation (8 atoms, 432 k-points, spin-polarised, 5 steps): 3 s on one H100 GPU.", "r²SCAN relaxation, 2 runs (8 atoms, 432 k-points, spin-polarised): 9 s (5 steps) and 18 s (6 steps) on 4 vCPUs (AMD EPYC 9R45).", "r²SCAN single point with band energies (8 atoms, 1,024 k-points, bands at 96 k-points, spin-polarised): 13 s on 4 vCPUs (AMD EPYC 9R45).", "Together these used 18 vCPU-minutes and 3 s of an H100."]}}